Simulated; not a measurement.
{"formula": "YAl3", "space_group": "R-3m", "property": "surface energy and work function", "of": {"face": "(0 1 -1 2)", "terminations": ["Al, with Y at 0.15 Å beneath it as cut", "2 Al, with YAl at 0.15 Å beneath it as cut"]}, "method": {"name": "r²SCAN on a slab", "program": "dft", "known_error": "In our r²SCAN tests, work functions were 0.2 eV too low on average and up to 0.7 (37 faces of 16 crystals), and five elements' mean surface energies within 21% of measurement; compounds' are untested."}, "notes": ["The surface stress is rough: in our test on one face of a metal, it went from 0.8 to 1.9 N/m with the mesh and the thickness.", "The cut breaks 20.5 Y–Al (3.02 to 3.11 Å) and 16.4 Al–Al (2.69 to 3.10 Å) bonds per nm², for the two new faces together.", "The slab's two sides differ, so its energy and stress are their means, and any pair of numbers is in the order of the terminations.", "The slab is bare and stoichiometric. A learned potential (PET-OMat) chose its cut and starting positions, from which r²SCAN relaxed it, with its middle held. A reconstruction may have been missed, and no other thickness was tried.", "The remaining notes are on the crystal's structure and ground state.", "A real form can lie above another if it is made at high pressure or temperature. DFT can also misrank two forms, as r²SCAN puts rutile above anatase, and hcp Co above bcc."], "caution": "The crystal's structure or ground state is in some doubt; see the notes after the results.", "structure": {"cell": {"a": 6.199, "c": 20.994}, "sites": [["Y", "3a", 0, 0, 0], ["Y", "6c", 0, 0, 0.2173], ["Al", "9e", 0.5, 0, 0], ["Al", "18h", 0.1448, 0.8552, 0.5566]], "relaxed_in": "r²SCAN", "starting_structure": "a calculated one from the Materials Project", "slab": {"atoms": 36, "thickness_A": 14.3, "surface_cell": {"a": 6.2, "b": 7.86, "gamma": 90.0}}}, "values": {"mean_surface_energy_J_per_m2": 1.26, "work_function_eV": [3.85, 4.17], "mean_tensile_surface_stress_averaged_over_directions_N_per_m": 1.4, "outer_atoms_move_out_from_slab_middle_A": [{"Al": 0.06}, {"Al": 0.05}]}, "ground_state": {"method": "r²SCAN", "program": "dft", "energy_above_hull_meV_per_atom": 8, "magnetic_order": "none"}, "notes_on_the_results": {"notes": ["The remaining notes are on the crystal's structure and ground state.", "The crystal lies 8 meV per atom above another structure of this formula, one from the Materials Project in space group P6_3/mmc."]}, "run_times": {"this_property": ["The learned potential PET-OMat, first guess at the structure, which DFT may not use (12 atoms): 8 s on 4 vCPUs (Intel Xeon).", "The learned potential PET-OMat, screening and relaxations of candidate slabs, 3 runs (at most 112 atoms): from 72 s (1 face) to 3.4 min (12 faces) on 16 vCPUs (AMD EPYC), summing to 6.0 min.", "r²SCAN relaxation in a fixed cell (24 atoms, 36 k-points, cell with vacuum, 5 steps): 34 s on 4 vCPUs (AMD EPYC).", "r²SCAN relaxation in a fixed cell, 3 runs (cell with vacuum): from 32 s (24 atoms, 36 k-points, 4 steps) to 55 s (48 atoms, 18 k-points, 6 steps) on 16 vCPUs, summing to 2.1 min.", "r²SCAN single point, 6 runs: from 32 s (24 atoms, 81 k-points, cell with vacuum) to 3.7 min (24 atoms, 468 k-points) on 4 vCPUs (Intel Xeon 6975P-C), summing to 11 min.", "r²SCAN single point, 2 runs: 30 s (24 atoms, 81 k-points, cell with vacuum) and 38 s (12 atoms, 1,053 k-points) on 16 vCPUs (Intel Xeon).", "Together these used 3.2 vCPU-hours.", "These runs were for 4 cuts of its faces together."]}}